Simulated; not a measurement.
{"formula": "PaIO6", "space_group": "R-3", "property": "electric field gradients and quadrupole couplings", "method": {"name": "r²SCAN", "program": "dft", "known_error": "In our tests on 74 crystals, 83 quadrupole couplings of various elements lay typically 10% from the measured ones, and within 25% four times in five, though small ones can be far off."}, "notes": ["The gradients are for atoms at rest. Vzz is the tensor's principal value of largest size. A coupling is the size of eQVzz/h, for the isotope's tabulated quadrupole moment Q (Stone, IAEA, INDC(NDS)-0833, 2021). The gradients are calculated with harder PAW data than usual, which can change the gradients at elements other than Pa by about a tenth.", "Spin–orbit coupling is left out, which can move the gradients at and beside Pa and I. In our tests it moved some heavy elements' by next to nothing, and Bi's in Bi₂Se₃ by over half.", "The remaining notes are on the crystal's structure and ground state.", "Few compounds of Pa have been made, so a missing competing phase is likelier than usual.", "Where empty 5f levels set the gap, that in r²SCAN can be far narrower than a hybrid functional's, and we haven't tested it against measurement."], "values": {"sites": {"Pa": {"Vzz_1e21_V_per_m2": -8.14, "asymmetry": 0.0, "Vzz_axis": "along c"}, "I": {"Vzz_1e21_V_per_m2": -0.48, "asymmetry": 0.0, "isotope": "127I", "quadrupole_coupling_size_MHz": 7.98, "highest_NQR_line_MHz": 2.4}, "O": {"Vzz_1e21_V_per_m2": 14.5, "asymmetry": 0.04, "isotope": "17O", "quadrupole_coupling_size_MHz": 8.96, "highest_NQR_line_MHz": 2.69}}}, "structure": {"cell": {"a": 5.497, "c": 13.94}, "sites": [["Pa", "3a", 0, 0, 0], ["I", "3b", 0, 0, 0.5], ["O", "18f", 0.0255, 0.436, 0.244]], "relaxed_in": "r²SCAN", "starting_structure": "a calculated one from the Alexandria database"}, "ground_state": {"method": "r²SCAN", "program": "dft", "energy_above_hull_meV_per_atom": 2, "magnetic_order": "none"}, "run_times": {"this_property": ["r²SCAN single point with electric field gradients (8 atoms, 7×7×7 k-mesh, 800 eV cutoff): 81 s on 4 vCPUs (Intel Xeon)."]}}